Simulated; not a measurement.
{"series": "on α-cristobalite SiO₂(101) with 4.9 single silanols per nm²: first FeL₂ binds at O–H and loses L as HL; and in this step H₂O replaces the grafted group's L with OH, releasing HL", "what_changes": "the ligand L", "about": "These values are gathered from the members' own records, and the series may have further members that aren't given here. A pair of members is compared in the methods that have both. The methods disagree on it if two put it in opposite orders, each by more than any stated margin, and it's otherwise too close to tell if one is within that margin. Signs are counted likewise. A percentage is null where the mean size is within the margin. Agreement between methods doesn't show that they're right.", "quantities": [{"quantity": "the barrier from the lowest earlier minimum on the surface to the saddle, in eV"}, {"quantity": "the largest rise on the whole way from the reactants to the products, any desorption included, in eV", "methods_and_checks": ["Plane-wave PAW DFT on slabs in the DFT code, with no zero-point terms. A learned potential proposed the structures, r²SCAN+rVV10 converged them, and any other method is a single point on those. This sort of step missed our check against measurements. Against 4 measured apparent activation energies, of silanes with silica's OH and of water with Al–CH₃, with zero-point terms added, r²SCAN+rVV10 was off by 0.27 eV on average (31% of their mean size), and too low in 2. On the same structures the error was 0.26 eV (30%) in HSE06-D3(BJ), 0.28 eV (33%) in rev-vdW-DF2, 0.48 eV (56%) in RPBE. Of 5 differences over 0.3 eV between those cases, r²SCAN+rVV10 had the right sign in 3, and was off by 0.45 eV (55%) on average. One reference was measured in supercritical CO₂, and one is our slope through two measured rates. No barrier of a metal precursor, or on a nitride, was checked. As a rough test of energies, one molecule's ligand exchanges in r²SCAN+rVV10 released this share of a whole cycle's measured heat, which includes the film's condensation: 72% for Al₂O₃. RPBE has no dispersion term, so can put a state that dispersion binds, as it does a large adsorbed molecule, far too high. The methods' agreement is therefore also counted without it."], "members": [{"member": "Cp", "note": "Its own record lists a doubt. Its barrier is out of a deeper well, in which a bond has already changed.", "r²SCAN+rVV10": 1.79, "HSE06-D3(BJ)": 1.51, "rev-vdW-DF2": 1.59, "RPBE": 0.93, "ωB97M-V": 1.42}, {"member": "iPr-amd", "note": "Its own record lists a doubt.", "r²SCAN+rVV10": 1.83, "HSE06-D3(BJ)": 1.81, "rev-vdW-DF2": 1.66, "RPBE": 0.56, "ωB97M-V": 1.77}], "agreement": {"margin": 0.03, "all methods but RPBE": {"on_each_member's_sign": {"agree": 2, "disagree": 0}, "on_each_pair's_order": {"agree": 1, "disagree": 0}}, "all methods": {"on_each_member's_sign": {"agree": 2, "disagree": 0}, "on_each_pair's_order": {"agree": 0, "disagree": 1}}, "HSE06-D3(BJ) against r²SCAN+rVV10": {"on_each_member's_sign": {"agree": 2, "disagree": 0}, "on_each_pair's_order": {"agree": 1, "disagree": 0}, "mean_difference": -0.15, "mean_absolute_difference_as_percent_of_the_mean_size": 8.3, "mean_absolute_difference_in_changes_between_members_as_percent_of_their_mean_size": 650.0}, "rev-vdW-DF2 against r²SCAN+rVV10": {"on_each_member's_sign": {"agree": 2, "disagree": 0}, "on_each_pair's_order": {"agree": 1, "disagree": 0}, "mean_difference": -0.185, "mean_absolute_difference_as_percent_of_the_mean_size": 10.2, "mean_absolute_difference_in_changes_between_members_as_percent_of_their_mean_size": 75.0}, "ωB97M-V against r²SCAN+rVV10": {"on_each_member's_sign": {"agree": 2, "disagree": 0}, "on_each_pair's_order": {"agree": 1, "disagree": 0}, "mean_difference": -0.215, "mean_absolute_difference_as_percent_of_the_mean_size": 11.9, "mean_absolute_difference_in_changes_between_members_as_percent_of_their_mean_size": 775.0}, "RPBE against r²SCAN+rVV10": {"on_each_member's_sign": {"agree": 2, "disagree": 0}, "on_each_pair's_order": {"agree": 0, "disagree": 1}, "mean_difference": -1.06, "mean_absolute_difference_as_percent_of_the_mean_size": 58.8, "mean_absolute_difference_in_changes_between_members_as_percent_of_their_mean_size": 1025.0}}}, {"quantity": "the saddle's energy from the gas, in eV"}, {"quantity": "the adsorption energy, in eV", "methods_and_checks": ["Plane-wave PAW DFT on slabs in the DFT code, with no zero-point terms. A learned potential proposed the structures, r²SCAN+rVV10 converged them, and any other method is a single point on those. This sort of step missed our check against measurements. Against 4 measured apparent activation energies, of silanes with silica's OH and of water with Al–CH₃, with zero-point terms added, r²SCAN+rVV10 was off by 0.27 eV on average (31% of their mean size), and too low in 2. On the same structures the error was 0.26 eV (30%) in HSE06-D3(BJ), 0.28 eV (33%) in rev-vdW-DF2, 0.48 eV (56%) in RPBE. Of 5 differences over 0.3 eV between those cases, r²SCAN+rVV10 had the right sign in 3, and was off by 0.45 eV (55%) on average. One reference was measured in supercritical CO₂, and one is our slope through two measured rates. No barrier of a metal precursor, or on a nitride, was checked. As a rough test of energies, one molecule's ligand exchanges in r²SCAN+rVV10 released this share of a whole cycle's measured heat, which includes the film's condensation: 72% for Al₂O₃. RPBE has no dispersion term, so can put a state that dispersion binds, as it does a large adsorbed molecule, far too high. The methods' agreement is therefore also counted without it."], "members": [{"member": "Cp", "note": "Its own record lists a doubt. Its barrier is out of a deeper well, in which a bond has already changed.", "r²SCAN+rVV10": -0.85, "HSE06-D3(BJ)": -0.84, "rev-vdW-DF2": -0.76, "RPBE": -0.45, "ωB97M-V": -0.78}, {"member": "iPr-amd", "note": "Its own record lists a doubt.", "r²SCAN+rVV10": -0.8, "HSE06-D3(BJ)": -0.79, "rev-vdW-DF2": -0.72, "RPBE": -0.41, "ωB97M-V": -0.69}], "agreement": {"margin": 0.03, "all methods but RPBE": {"on_each_member's_sign": {"agree": 2, "disagree": 0}, "on_each_pair's_order": {"agree": 1, "disagree": 0}}, "all methods": {"on_each_member's_sign": {"agree": 2, "disagree": 0}, "on_each_pair's_order": {"agree": 1, "disagree": 0}}, "HSE06-D3(BJ) against r²SCAN+rVV10": {"on_each_member's_sign": {"agree": 2, "disagree": 0}, "on_each_pair's_order": {"agree": 1, "disagree": 0}, "mean_difference": 0.01, "mean_absolute_difference_as_percent_of_the_mean_size": 1.2, "mean_absolute_difference_in_changes_between_members_as_percent_of_their_mean_size": 0.0}, "rev-vdW-DF2 against r²SCAN+rVV10": {"on_each_member's_sign": {"agree": 2, "disagree": 0}, "on_each_pair's_order": {"agree": 1, "disagree": 0}, "mean_difference": 0.085, "mean_absolute_difference_as_percent_of_the_mean_size": 10.3, "mean_absolute_difference_in_changes_between_members_as_percent_of_their_mean_size": 20.0}, "ωB97M-V against r²SCAN+rVV10": {"on_each_member's_sign": {"agree": 2, "disagree": 0}, "on_each_pair's_order": {"agree": 1, "disagree": 0}, "mean_difference": 0.09, "mean_absolute_difference_as_percent_of_the_mean_size": 10.9, "mean_absolute_difference_in_changes_between_members_as_percent_of_their_mean_size": 80.0}, "RPBE against r²SCAN+rVV10": {"on_each_member's_sign": {"agree": 2, "disagree": 0}, "on_each_pair's_order": {"agree": 1, "disagree": 0}, "mean_difference": 0.395, "mean_absolute_difference_as_percent_of_the_mean_size": 47.9, "mean_absolute_difference_in_changes_between_members_as_percent_of_their_mean_size": 20.0}}}, {"quantity": "the reaction energy, in eV", "methods_and_checks": ["Plane-wave PAW DFT on slabs in the DFT code, with no zero-point terms. A learned potential proposed the structures, r²SCAN+rVV10 converged them, and any other method is a single point on those. This sort of step missed our check against measurements. Against 4 measured apparent activation energies, of silanes with silica's OH and of water with Al–CH₃, with zero-point terms added, r²SCAN+rVV10 was off by 0.27 eV on average (31% of their mean size), and too low in 2. On the same structures the error was 0.26 eV (30%) in HSE06-D3(BJ), 0.28 eV (33%) in rev-vdW-DF2, 0.48 eV (56%) in RPBE. Of 5 differences over 0.3 eV between those cases, r²SCAN+rVV10 had the right sign in 3, and was off by 0.45 eV (55%) on average. One reference was measured in supercritical CO₂, and one is our slope through two measured rates. No barrier of a metal precursor, or on a nitride, was checked. As a rough test of energies, one molecule's ligand exchanges in r²SCAN+rVV10 released this share of a whole cycle's measured heat, which includes the film's condensation: 72% for Al₂O₃. RPBE has no dispersion term, so can put a state that dispersion binds, as it does a large adsorbed molecule, far too high. The methods' agreement is therefore also counted without it."], "members": [{"member": "Cp", "note": "Its own record lists a doubt. Its barrier is out of a deeper well, in which a bond has already changed.", "r²SCAN+rVV10": 0.21, "HSE06-D3(BJ)": 0.15, "rev-vdW-DF2": 0.19, "RPBE": -0.03, "ωB97M-V": 0.14}, {"member": "iPr-amd", "note": "Its own record lists a doubt.", "r²SCAN+rVV10": 0.31, "HSE06-D3(BJ)": 0.4, "rev-vdW-DF2": 0.28, "RPBE": -0.5, "ωB97M-V": 0.41}], "agreement": {"margin": 0.03, "all methods but RPBE": {"on_each_member's_sign": {"agree": 2, "disagree": 0}, "on_each_pair's_order": {"agree": 1, "disagree": 0}}, "all methods": {"on_each_member's_sign": {"agree": 0, "disagree": 1, "too_close_to_tell": 1}, "on_each_pair's_order": {"agree": 0, "disagree": 1}}, "HSE06-D3(BJ) against r²SCAN+rVV10": {"on_each_member's_sign": {"agree": 2, "disagree": 0}, "on_each_pair's_order": {"agree": 1, "disagree": 0}, "mean_difference": 0.015, "mean_absolute_difference_as_percent_of_the_mean_size": 28.8, "mean_absolute_difference_in_changes_between_members_as_percent_of_their_mean_size": 150.0}, "rev-vdW-DF2 against r²SCAN+rVV10": {"on_each_member's_sign": {"agree": 2, "disagree": 0}, "on_each_pair's_order": {"agree": 1, "disagree": 0}, "mean_difference": -0.025, "mean_absolute_difference_as_percent_of_the_mean_size": 9.6, "mean_absolute_difference_in_changes_between_members_as_percent_of_their_mean_size": 10.0}, "ωB97M-V against r²SCAN+rVV10": {"on_each_member's_sign": {"agree": 2, "disagree": 0}, "on_each_pair's_order": {"agree": 1, "disagree": 0}, "mean_difference": 0.015, "mean_absolute_difference_as_percent_of_the_mean_size": 32.7, "mean_absolute_difference_in_changes_between_members_as_percent_of_their_mean_size": 170.0}, "RPBE against r²SCAN+rVV10": {"on_each_member's_sign": {"agree": 0, "disagree": 1, "too_close_to_tell": 1}, "on_each_pair's_order": {"agree": 0, "disagree": 1}, "mean_difference": -0.525, "mean_absolute_difference_as_percent_of_the_mean_size": 201.9, "mean_absolute_difference_in_changes_between_members_as_percent_of_their_mean_size": 570.0}}}]}